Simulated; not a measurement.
{"formula": "La2GeAs", "space_group": "Cmcm", "property": "optical response and colour of a metal", "method": {"name": "r²SCAN+rVV10", "program": "dft", "known_error": "In our tests on 21 metals, its reflectance near 633 nm missed the measured one by 4 percentage points in the median, but by 19 to 28 in copper, TiN and AuAl₂, and in an earlier test by 38 in VN."}, "notes": ["The spectrum is that of independent particles, without local fields or spin–orbit coupling. The free electrons' damping isn't calculated, but taken as 0.1 eV. The transitions between bands are smeared by 0.1 eV, and their lifetimes, which would smooth peaks and dips, are left out.", "A reflectance is a flat surface's at normal incidence, and the colour is that of its mirror reflection in daylight. They and ε are means over polarisations. The film is free-standing and has that mean ε, and the sunlight is AM1.5G. The sphere is far smaller than the wavelength, and a value for a range is a mean over photon energy.", "r²SCAN+rVV10 misplaces the f levels of La, so the transitions from or to them are unreliable.", "The lowest plasmon is taken as the first energy at which ε₁ rises through zero with an ε₂ under 2, or under 5 if that zero is sharp. The strongest peak of energy loss can lie far higher. Over 8 eV ε₁ often grazes zero, so the plasmon can be many eV wide, and another zero could have counted. Its energy hasn't been tested against measurement."], "structure": {"cell": {"a": 4.479, "b": 24.125, "c": 4.212}, "sites": [["La", "4c", 0, 0.0654, 0.25], ["La", "4c", 0, 0.3128, 0.25], ["Ge", "4c", 0, 0.4634, 0.25], ["As", "4c", 0, 0.1877, 0.25]], "relaxed_in": "r²SCAN+rVV10", "starting_structure": "a calculated one from the Alexandria database"}, "values": {"unscreened_plasma_energy_of_free_electrons_eV": 2.25, "least_unscreened_plasma_energy_over_polarisations_eV": 1.78, "polarisation_of_plasmon_and_onset": "along c", "lowest_plasmon_eV": 12.99, "interband_onset_eV": null, "reflectance_percent": {"450 nm": 39, "550 nm": 38, "633 nm": 37, "650 nm": 37}, "permittivity_at_633_nm": {"ε1": 9.3, "ε2": 10}, "interband_ε2": {"0.5 eV": 17, "0.75 eV": 14, "1 eV": 17, "1.25 eV": 13, "1.5 eV": 8.9, "2 eV": 11, "3 eV": 12, "5 eV": 7.0}, "colour_CIELAB": {"L*": 68, "a*": 0, "b*": -1, "C*": 1}, "sunlight_absorbed_by_an_opaque_piece_percent": 60, "daylight_through_a_10_nm_film_percent": 36, "width_of_hyperbolic_range_eV": 0.0, "absorption_of_a_small_sphere_in_water_um2_per_um3": {"400 to 700 nm": 12, "700 to 1350 nm": 6.8}, "mean_interband_ε2_from_800_to_2500_nm": 14}, "ground_state": {"method": "r²SCAN+rVV10", "program": "dft", "energy_above_hull_meV_per_atom": 22, "magnetic_order": "none"}, "notes_on_the_results": {"notes": ["The free electrons' plasma energy is 2.25 eV (2.0 along a, 1.8 along b and 2.8 along c). The plasmon is given for light polarised along c, where the crystal conducts best. That polarisation's ε₁ first rises through zero at 0.68 eV, but with an ε₂ of 18 that is too damped to count as a plasmon. The lowest zero that is sharp, or has little loss, is the plasmon at 12.99 eV.", "Up to 8 eV, the mean ε₂ of the transitions between bands has a local peak of 14 at 3.6 eV. For light polarised along c, the ε₂ of the transitions between bands is already over 1 at 0.3 eV, the lowest energy that is looked at, so no onset is given. A clear window, in which it stays under 1 just above the plasmon, is looked for only where the plasmon lies under 5 eV.", "At 633 nm, depending on the polarisation, it reflects 33% along a, 38% along b and 41% along c, a contrast of 8 points.", "Between 0.5 and 5 eV, a small sphere of it in water absorbs with its most prominent peak at 1.48 eV, where its cross-section for each volume is 8.9 μm² per μm³ and ε is 3.3 + 9.2i for the polarisation that absorbs most. By 5 eV that cross-section has risen further, to 62. The sphere's plasmon needs ε₁ near −3.5 and a small ε₂.", "From 3.83 eV to 6.00 eV, ε₁ is negative for one polarisation and positive for another, and that is the widest of several such stretches. But to count as hyperbolic it has to be larger in size than ε₂ in both, and no such range is 0.05 eV wide. Within that stretch it comes nearest at 5.77 eV, where ε is 1.3 + 9.0i along a, −0.71 + 8.7i along b and −1.0 + 6.8i along c."]}, "run_times": {"this_property": ["r²SCAN+rVV10 single point with independent-particle optics (8 atoms, 288 k-points, 144-point k-mesh for the optics, 163 bands, k·p interpolation between the k-points): 2.6 min on 4 vCPUs (AMD EPYC)."]}}